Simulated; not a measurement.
{"formula": "ZrTiPdAg", "space_group": "P4mm", "property": "plasma frequency and Fermi velocity", "method": {"name": "r²SCAN", "program": "The DFT code and BoltzTraP2 26.3.1", "known_error": "In our tests on 28 metals, its plasma frequencies missed the measured ones by 13% in the median and were mostly too high, most of all in the magnets Fe and FeSn, at 1.7 and 2.6 times the measured."}, "notes": ["BoltzTraP2 interpolated the bands from 153 irreducible k-points. The sums over the Fermi surface are at 300 K, without spin–orbit coupling. The plasma frequency is Drude's, unscreened. All electrons are taken to have one mean free path λ, which isn't calculated. Correlations that make electrons heavier are left out.", "These are the figures of the magnetic order that is given, and can change much with that order."], "caution": "The crystal's structure or ground state is in some doubt; see the notes after the results.", "values": {"plasma_frequency_eV": 3.15, "rms_fermi_velocity_1e5_m_per_s": 4.11, "resistivity_times_mean_free_path_1e-16_ohm_m2": 21.7, "lowest_plasma_frequency_eV": 2.85, "highest_plasma_frequency_eV": 3.3, "resistivity_times_mean_free_path_along_best_axis_1e-16_ohm_m2": 20.3, "resistivity_times_mean_free_path_along_worst_axis_1e-16_ohm_m2": 25.2}, "structure": {"cell": {"a": 3.35, "c": 6.332}, "sites": [["Zr", "1a", 0, 0, 0], ["Ti", "1b", 0.5, 0.5, 0.2894], ["Pd", "1b", 0.5, 0.5, 0.7665], ["Ag", "1a", 0, 0, 0.5165]], "relaxed_in": "r²SCAN", "starting_structure": "a calculated one from the Alexandria database"}, "ground_state": {"method": "r²SCAN", "program": "dft", "energy_above_hull_meV_per_atom": 42, "magnetic_order": "antiferromagnetic"}, "notes_on_the_results": {"notes": ["The plasma frequency is 3.30 eV in the ab plane and 2.85 along c, with a root mean square of 3.15. On their own k-mesh, these sums have 0.40 states per eV and atom at the Fermi level.", "The resistivity times λ is 20.3 × 10⁻¹⁶ Ω m² in the ab plane and 25.2 along c, with a harmonic mean of 21.7.", "The remaining notes are on the crystal's structure and ground state.", "Only some starts reach its moments, and DFT often gives such a metal moments that the real one lacks, so this one's may not be real."]}, "run_times": {"this_property": ["r²SCAN single point with band energies, 3 runs (8 atoms, 1,568 k-points, spin-polarised): from 35 s (bands at 60 k-points) to 57 s (bands at 320 k-points) on 16 vCPUs (AMD EPYC), summing to 2.3 min.", "BoltzTraP2, band interpolation and Boltzmann transport, 2 runs (8 atoms, 10 bands): 7 s (60 irreducible k-points) and 7 s (153 irreducible k-points) on 4 vCPUs (AMD EPYC).", "Together these used 38 vCPU-minutes."]}}